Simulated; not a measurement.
{"formula": "Y3Pt2AuZn3", "space_group": "P-62m", "property": "optical response and colour of a metal", "method": {"name": "r²SCAN", "program": "dft", "known_error": "In our tests on 21 metals, its reflectance near 633 nm missed the measured one by 4 percentage points in the median, but by 19 to 28 in copper, TiN and AuAl₂, and in an earlier test by 38 in VN."}, "notes": ["The spectrum is that of independent particles, without local fields or spin–orbit coupling. The free electrons' damping isn't calculated, but taken as 0.1 eV. The transitions between bands are smeared by 0.1 eV, and their lifetimes, which would smooth peaks and dips, are left out.", "A reflectance is a flat surface's at normal incidence, and the colour is that of its mirror reflection in daylight. They and ε are means over polarisations. The film is free-standing and has that mean ε, and the sunlight is AM1.5G. The sphere is far smaller than the wavelength, and a value for a range is a mean over photon energy. The dip is the lowest clear local minimum from 390 to 750 nm, and its place is only rough.", "The lowest plasmon is taken as the first energy at which ε₁ rises through zero with an ε₂ under 2, or under 5 if that zero is sharp. The strongest peak of energy loss can lie far higher. Over 8 eV ε₁ often grazes zero, so the plasmon can be many eV wide, and another zero could have counted. Its energy hasn't been tested against measurement."], "values": {"unscreened_plasma_energy_of_free_electrons_eV": 4.13, "least_unscreened_plasma_energy_over_polarisations_eV": 3.32, "polarisation_of_plasmon_and_onset": "along c", "lowest_plasmon_eV": 12.84, "interband_onset_eV": null, "reflectance_percent": {"450 nm": 50, "550 nm": 53, "633 nm": 45, "650 nm": 49}, "permittivity_at_633_nm": {"ε1": -0.56, "ε2": 11}, "dip_in_reflectance": {"wavelength_nm": 610, "reflectance_percent": 43}, "interband_ε2": {"0.5 eV": 83, "0.75 eV": 57, "1 eV": 34, "1.25 eV": 24, "1.5 eV": 19, "2 eV": 11, "3 eV": 11, "5 eV": 6.9}, "plasmonic_quality_−ε1/ε2_at_633_nm": 0.05, "colour_CIELAB": {"L*": 77, "a*": -8, "b*": -1, "C*": 8}, "sunlight_absorbed_by_an_opaque_piece_percent": 38, "daylight_through_a_10_nm_film_percent": 27, "width_of_hyperbolic_range_eV": 0.0, "absorption_of_a_small_sphere_in_water_um2_per_um3": {"400 to 700 nm": 19, "700 to 1350 nm": 5.9}, "mean_interband_ε2_from_800_to_2500_nm": 40}, "structure": {"cell": {"a": 7.308, "c": 3.849}, "sites": [["Y", "3f", 0.4095, 0, 0], ["Pt", "2d", "1/3", "2/3", 0.5], ["Au", "1a", 0, 0, 0], ["Zn", "3g", 0.7432, 0, 0.5]], "relaxed_in": "r²SCAN", "starting_structure": "a calculated one from the Open Quantum Materials Database"}, "ground_state": {"method": "r²SCAN", "program": "dft", "energy_above_hull_meV_per_atom": 7, "magnetic_order": "none"}, "notes_on_the_results": {"notes": ["The free electrons' plasma energy is 4.13 eV (3.3 across c and 5.4 along c). The plasmon is given for light polarised along c, where the crystal conducts best. That polarisation's ε₁ first rises through zero at 2.00 eV, but with an ε₂ of 8.5 that is too damped to count as a plasmon. The lowest zero that is sharp, or has little loss, is the plasmon at 12.84 eV.", "Up to 8 eV, the mean ε₂ of the transitions between bands has a local peak of 19 at 2.3 eV. For light polarised along c, the ε₂ of the transitions between bands is already over 1 at 0.3 eV, the lowest energy that is looked at, so no onset is given. A clear window, in which it stays under 1 just above the plasmon, is looked for only where the plasmon lies under 5 eV.", "At 633 nm, depending on the polarisation, it reflects 46% across c and 43% along c, a contrast of 3 points.", "Between 0.5 and 5 eV, a small sphere of it in water absorbs with its most prominent peak at 1.92 eV, where its cross-section for each volume is 19 μm² per μm³ and ε is −2.5 + 8.5i for the polarisation that absorbs most. By 5 eV that cross-section has risen further, to 71. The sphere's plasmon needs ε₁ near −3.5 and a small ε₂.", "From 3.30 eV to 3.71 eV, ε₁ is negative for one polarisation and positive for another, and that is the widest of several such stretches. But to count as hyperbolic it has to be larger in size than ε₂ in both, and no such range is 0.05 eV wide. Within that stretch it comes nearest at 3.47 eV, where ε is −1.2 + 9.1i across c and 1.2 + 9.5i along c."]}, "run_times": {"this_property": ["r²SCAN single point with independent-particle optics (9 atoms, 396 k-points, 142 bands, k·p interpolation between the k-points): 87 s on 4 vCPUs (AMD EPYC)."]}}